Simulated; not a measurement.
{"material": "amorphous B₆₀C₄₀ at 1.830 g/cm³", "nominal_atomic_percent": {"B": 60.0, "C": 40.0}, "how_its_cells_were_made": "Learned potentials (NEPs) cooled 6 melts of about 100 atoms (starting temperature 3100 to 3400 K) at 6.8 to 7.4 K/ps, at the stated density. Of several coolings of each, the amorphous one of lowest energy was annealed by the learned potential PET-MAD. The amorphous ones were 6 from NEP89. VASP, in r²SCAN+rVV10 without spin, then relaxed each glass's atoms at 0 K. Springs hindered gas molecules from forming while it was hot. The density is an input. So fast a quench leaves far more dangling bonds than a real film has, and the composition may really crystallise or unmix.", "cell": "Number 3 of 6. One cell's values scatter about the glass's.", "atoms_in_the_cell": {"B": 60, "C": 40}, "structure": {"method": "A learned potential's quench, last relaxed in r²SCAN+rVV10 by our DFT code.", "cubic_cell_side_angstrom": 10.081, "positions_angstrom": {"B": [[2.19, 2.83, 10.04], [7.21, 6.43, 5.9], [3.59, 0.51, 4.84], [0.7, 6.61, 9.67], [8.52, 6.89, 3.77], [2.1, 4.73, 8.5], [8.32, 1.49, 2.16], [8.44, 7.61, 0.99], [1.74, 7.46, 8.47], [4.75, 0.4, 6.34], [7.75, 0.37, 0.26], [2.46, 8.35, 6.39], [3.41, 5.1, 0.27], [4.39, 2.68, 0.02], [4.74, 0.58, 3.45], [9.79, 8.39, 7.25], [3.23, 2.12, 8.4], [5.98, 1.78, 8.12], [4.14, 8.99, 4.1], [8.3, 8.97, 5.3], [0.71, 8.3, 5.71], [2.35, 9.01, 2.42], [2.9, 3.75, 5.0], [0.25, 1.28, 0.65], [3.28, 5.42, 5.22], [9.59, 6.08, 1.88], [2.01, 1.25, 4.78], [2.63, 6.3, 7.6], [3.47, 7.15, 8.84], [4.12, 9.71, 7.78], [8.43, 2.11, 7.24], [0.61, 2.65, 7.84], [2.51, 0.2, 10.02], [5.45, 8.49, 5.35], [1.59, 0.09, 7.92], [2.42, 1.51, 2.08], [9.95, 4.41, 3.72], [4.64, 8.4, 8.84], [3.35, 3.04, 2.31], [3.82, 9.21, 5.84], [6.67, 9.31, 1.18], [4.56, 6.22, 5.94], [9.46, 1.73, 4.02], [5.97, 0.55, 0.48], [6.88, 3.71, 6.52], [7.63, 9.49, 8.76], [3.15, 6.46, 2.71], [4.97, 1.69, 4.86], [6.59, 0.94, 4.13], [3.78, 7.77, 0.4], [1.58, 0.37, 3.28], [1.7, 2.38, 3.27], [2.28, 7.64, 4.9], [9.94, 5.89, 7.09], [6.01, 9.28, 3.77], [2.17, 7.51, 0.13], [4.35, 4.12, 7.8], [4.33, 4.29, 6.04], [5.98, 9.11, 9.61], [6.3, 1.08, 5.9]], "C": [[1.03, 5.93, 8.2], [3.3, 6.41, 1.13], [8.43, 7.33, 5.33], [9.62, 6.7, 0.58], [2.96, 6.67, 6.09], [3.57, 5.33, 8.69], [2.89, 7.88, 3.45], [2.67, 8.94, 0.83], [9.24, 0.75, 7.53], [0.32, 0.45, 4.33], [4.16, 1.34, 2.15], [4.51, 3.25, 4.81], [7.94, 1.57, 3.53], [9.44, 5.67, 3.29], [7.86, 7.68, 2.53], [7.64, 8.73, 0.07], [1.73, 1.46, 0.63], [8.93, 1.19, 0.86], [0.49, 1.11, 7.72], [4.85, 1.51, 0.95], [7.61, 4.98, 6.45], [9.37, 3.33, 7.33], [9.69, 7.15, 6.22], [3.96, 3.84, 3.56], [0.36, 3.02, 4.01], [8.75, 9.47, 7.65], [3.42, 5.19, 3.71], [5.79, 7.05, 5.83], [6.84, 8.62, 2.58], [1.7, 2.75, 4.79], [6.91, 2.24, 6.85], [6.58, 0.59, 9.08], [1.92, 3.18, 8.51], [6.83, 9.73, 5.19], [3.01, 0.53, 8.52], [4.73, 2.74, 8.56], [9.88, 9.42, 5.02], [1.32, 8.69, 7.49], [8.96, 4.65, 6.97], [3.31, 3.61, 0.79]]}}, "density": {"method": "It's an input.", "g_per_cm3": 1.83}, "pressure": {"method": "The static pressure at that density, in r²SCAN+rVV10 by our DFT code.", "known_error": "It was within 1.5 GPa of VASP's in 19 films. It depends on the quench, and isn't a prediction of a deposited film's stress.", "gpa": -9.6}, "thermal_conductivity": {"method": "Calculated by the harmonic theory of Allen and Feldman, in r²SCAN+rVV10 without spin, by our plane-wave PAW DFT code. That relaxed the cell's atoms again at its volume, to 0.003 eV/Å, and found its force constants by perturbation theory, at 500 eV and the k-point (¼, ¼, ¼). They were interpolated to 4×4×4 wavevectors. The long-ranged forces of the Born charges are left out in this cell, where the filled and empty levels at that k-point, which may be a defect's, lie within 0.5 eV, and the levels there are smeared by 0.05 eV. A mode's diffusivity sums its couplings to the others by the heat flux, and we gave that sum's delta function a Gaussian's standard deviation of 2.2 meV, which is four spacings of the lower half of the modes. The modes have Bose–Einstein statistics, and the structure is frozen at every temperature. Anharmonicity, the long free paths of sound waves, any electrons' heat and a film's interfaces are left out.", "known_error": "It failed its check, and can read far too low. For 17 films of silicon nitride, silicon and carbon at room temperature, it gave a median 0.7 of the measured value, and 0.4 to 1.0 for eight in ten. It told them apart no better than one constant does. Hydrogenated silicon came out at a third of the measured value, and a bulk diamond-like carbon at under a tenth. Three carbon films read 0.8 to 1.5 at room temperature, and 0.4 to 0.9 at 100 K.", "cautions": ["Some of these results are doubtful; see the notes after them."], "at_300_k_w_per_m_k": 1.41, "along_x_y_and_z_at_300_k_w_per_m_k": [1.25, 1.76, 1.23], "by_temperature_w_per_m_k": {"100 K": 0.413, "150 K": 0.718, "200 K": 0.998, "250 K": 1.23, "300 K": 1.41, "400 K": 1.67, "500 K": 1.82, "600 K": 1.92}, "notes_on_the_results": {"cautions": ["In this cell, halving or doubling the Gaussian changes the value at 100 K by 21%."]}}, "notes_on_the_results": {"remarks": ["The cells that count have small voids, as 3% of their volume lies over 2.5 Å from any atom."]}, "run_times": ["r²SCAN+rVV10 relaxation, perturbation theory and Allen–Feldman sums in our DFT code (100 atoms): 345 s on 16 vCPUs (AMD EPYC)."]}